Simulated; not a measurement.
{"material": "amorphous Co₄₂Fe₂₇Ta₁₈Ni₁₃", "nominal_atomic_percent": {"Co": 42.0, "Fe": 27.0, "Ni": 13.0, "Ta": 18.0}, "how_its_cells_were_made": "The learned potential PET-OMat-S 1.0 cooled 4 melts of about 100 atoms (starting temperature 1900 to 2000 K) at 15 to 47 K/ps, with its pressure corrected to DFT's, to 45% of their starting temperature, and then to 300 K in a few ps. VASP, in r²SCAN at one k-point, with collinear spin from a ferromagnetic start, then relaxed each glass's atoms and volume at 0 K. So fast a quench leaves more disorder than a real glass has, and the composition may really crystallise or unmix.", "cell": "Number 1 of 4. One cell's values scatter about the glass's.", "atoms_in_the_cell": {"Co": 42, "Fe": 27, "Ni": 13, "Ta": 18}, "structure": {"method": "A learned potential's quench, relaxed in r²SCAN by VASP.", "cubic_cell_side_angstrom": 10.743, "positions_angstrom": {"Co": [[5.89, 7.6, 1.13], [9.14, 3.56, 1.5], [3.11, 5.04, 7.07], [8.03, 5.57, 5.54], [1.67, 5.04, 5.07], [9.41, 9.36, 2.09], [3.14, 1.71, 3.15], [10.52, 3.62, 8.43], [0.29, 4.22, 0.18], [9.57, 2.48, 3.75], [8.16, 7.86, 0.86], [8.27, 1.7, 8.78], [10.49, 8.2, 0.24], [6.48, 9.88, 5.74], [6.32, 4.78, 4.06], [9.55, 0.0, 4.23], [9.41, 5.89, 0.85], [0.89, 5.48, 7.24], [1.93, 9.4, 4.81], [0.04, 7.75, 7.23], [6.62, 6.31, 10.02], [6.43, 8.25, 7.68], [4.56, 0.38, 7.07], [0.08, 6.1, 9.38], [2.86, 5.23, 2.92], [3.44, 7.6, 1.71], [0.98, 8.83, 2.18], [4.51, 6.88, 7.39], [1.61, 3.07, 6.91], [3.19, 1.03, 0.64], [7.67, 3.07, 5.11], [6.32, 2.03, 7.27], [6.72, 10.51, 7.99], [1.46, 2.3, 9.88], [1.38, 2.91, 4.07], [4.35, 9.4, 8.68], [5.28, 3.01, 0.78], [7.54, 6.87, 3.0], [8.55, 7.85, 6.31], [2.84, 0.53, 9.07], [3.47, 3.45, 5.11], [4.49, 10.48, 4.46]], "Fe": [[4.66, 9.66, 0.52], [2.1, 4.67, 9.33], [0.84, 0.41, 3.32], [7.29, 0.35, 3.83], [1.66, 7.09, 3.65], [6.29, 3.47, 9.24], [0.37, 4.71, 2.82], [7.45, 2.25, 0.28], [0.5, 2.25, 1.78], [4.66, 5.03, 8.91], [7.09, 9.93, 1.3], [2.1, 7.32, 6.08], [5.06, 6.35, 2.9], [4.17, 8.93, 6.3], [2.36, 9.05, 10.57], [2.01, 7.37, 8.59], [8.78, 10.42, 10.16], [4.27, 5.27, 0.68], [8.83, 9.73, 7.83], [10.46, 8.62, 4.44], [3.95, 5.84, 5.0], [4.63, 3.68, 2.95], [3.91, 2.64, 7.51], [9.88, 2.14, 10.39], [8.73, 4.83, 3.45], [8.12, 3.61, 7.34], [5.74, 8.96, 3.04]], "Ni": [[7.11, 2.74, 2.8], [10.07, 7.03, 2.73], [8.05, 8.84, 4.13], [10.35, 6.35, 5.13], [2.16, 9.64, 7.41], [0.13, 1.49, 5.55], [3.84, 8.05, 4.16], [6.59, 8.96, 9.92], [0.27, 9.36, 8.95], [3.77, 2.93, 9.81], [10.71, 10.0, 6.33], [6.98, 5.9, 7.79], [9.35, 5.72, 7.46]], "Ta": [[5.41, 0.95, 2.12], [8.93, 0.99, 1.88], [8.58, 4.53, 9.69], [3.07, 9.96, 2.51], [8.44, 0.97, 6.22], [6.22, 7.27, 5.29], [2.55, 0.95, 5.72], [5.5, 0.9, 9.77], [10.16, 3.88, 5.73], [5.66, 4.4, 6.47], [1.47, 6.46, 0.83], [0.63, 0.04, 0.41], [8.74, 7.56, 9.11], [4.24, 7.35, 9.97], [0.17, 1.01, 8.14], [2.51, 3.5, 1.22], [5.4, 1.91, 4.96], [6.86, 4.92, 1.36]]}}, "density": {"method": "The volume that VASP's r²SCAN gave after the learned potential's quench.", "known_error": "Against 31 measured amorphous metals it was 3% high on average, and its root-mean-square error in a change was 9%.", "g_per_cm3": 10.7}}